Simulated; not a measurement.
{"formula": "LaMg3Bi3", "space_group": "R-3", "property": "Seebeck coefficient against doping and temperature", "of": {"carriers": "electrons"}, "method": {"name": "Boltzmann equation at a constant relaxation time, on r²SCAN's bands with spin–orbit coupling and without rVV10", "program": "The DFT code and BoltzTraP2 26.3.1", "known_error": "In our tests on 18 doped crystals with gaps under 1 eV in r²SCAN, it missed 76 measured coefficients by 24 μV/K in the median, and nine in ten by under 100."}, "notes": ["BoltzTraP2 interpolated the bands from 395 k-points that symmetry leaves distinct, and misses further points near the edges by about 2 meV.", "The undoped values hang on the gap, and the coefficient above all on the assumption that electrons and holes have the same relaxation time. At 300 K they hold only for a perfect crystal, since a real one's defects can outnumber so few carriers. At 300 K the coefficient can be tens of μV/K off, since the sums count no state over 18 kT from the Fermi level.", "Each mass is that of one parabolic band with as many electrons and the same conductivity or Seebeck coefficient. Those are of the electrons alone, and count the undoped crystal's own among them.", "While one sign of carrier conducts, the coefficient depends on how the relaxation time changes with energy, and not on its length. The second set of values has scattering in proportion to the density of states, which in doped crystals missed measurements by more, nearly always falling short, and sometimes had the wrong sign.", "The highest power factor is sought among the dopings of 10¹⁷ to 10²¹ per cm³ that give the coefficient the carriers' own sign, and leave the Fermi level within 0.5 eV of the gap.", "Doping only moves the Fermi level in the static crystal's bands, which is crude at 10²¹ per cm³. Phonon drag and polarons are left out, and whether the crystal can be so doped or so heated isn't calculated.", "The remaining notes are on the crystal's structure and ground state.", "Without spin–orbit coupling, the gap in r²SCAN+rVV10 of a compound of Pb, Bi or Po can be far wider than the real one, as it is in PbTe and Bi₂Te₃.", "With spin–orbit coupling a gap in r²SCAN+rVV10 is usually too narrow, so it needn't be nearer the real one than the gap without."], "caution": "Some of these results are doubtful; see the notes after them.", "values": {"net_doping_per_cm3": [1e+18, 1e+19, 1e+20, 1e+21], "seebeck_coefficient_microvolt_per_K": {"300 K": [-633, -435, -239, -57], "600 K": [-254, -484, -297, -103], "900 K": [67, -163, -321, -136]}, "seebeck_coefficient_with_scattering_by_density_of_states_microvolt_per_K": {"300 K": [-596, -398, -210, -65], "600 K": [352, -384, -283, -98], "900 K": [305, 248, -249, -119]}, "seebeck_coefficient_by_axis_microvolt_per_K": {"a": {"300 K": [-633, -435, -239, -56], "600 K": [-388, -487, -296, -102], "900 K": [-47, -261, -323, -133]}, "c": {"300 K": [-625, -427, -238, -78], "600 K": [461, -358, -329, -157], "900 K": [366, 332, -277, -205]}}, "conductivity_over_relaxation_time_1e18_per_ohm_m_s": {"300 K": [0.044, 0.44, 4.3, 32], "600 K": [0.07, 0.36, 3.5, 29], "900 K": [0.62, 0.62, 3.0, 26]}, "conductivity_over_relaxation_time_by_axis_1e18_per_ohm_m_s": {"a": {"300 K": [0.065, 0.64, 6.3, 48], "600 K": [0.089, 0.52, 5.1, 42], "900 K": [0.67, 0.78, 4.3, 37]}, "c": {"300 K": [0.0031, 0.031, 0.29, 2.4], "600 K": [0.033, 0.031, 0.27, 2.6], "900 K": [0.51, 0.31, 0.32, 3.0]}}, "undoped_seebeck_coefficient_microvolt_per_K": {"300 K": 136, "600 K": 106, "900 K": 93}, "undoped_seebeck_coefficient_with_scattering_by_density_of_states_microvolt_per_K": {"300 K": 850, "600 K": 445, "900 K": 306}, "undoped_seebeck_coefficient_by_axis_microvolt_per_K": {"a": {"300 K": -207, "600 K": -59, "900 K": -18}, "c": {"300 K": 926, "600 K": 504, "900 K": 365}}, "undoped_conductivity_over_relaxation_time_1e18_per_ohm_m_s": {"300 K": 0.00015, "600 K": 0.069, "900 K": 0.63}, "undoped_conductivity_over_relaxation_time_by_axis_1e18_per_ohm_m_s": {"a": {"300 K": 0.00015, "600 K": 0.073, "900 K": 0.67}, "c": {"300 K": 0.00013, "600 K": 0.06, "900 K": 0.55}}, "undoped_carriers_of_each_sign_per_cm3": {"300 K": 1300000000000000.0, "600 K": 6.8e+17, "900 K": 6.9e+18}, "fermi_level_above_the_conduction_band_bottom_eV": {"300 K": [-0.13, -0.07, -0.01, 0.1], "600 K": [-0.3, -0.19, -0.07, 0.09], "900 K": [-0.36, -0.31, -0.15, 0.07]}, "conductivity_mass_in_electron_masses": {"300 K": [0.64, 0.64, 0.66, 0.87], "600 K": [0.8, 0.8, 0.81, 0.98], "900 K": [0.94, 0.94, 0.95, 1.1]}, "seebeck_mass_in_electron_masses": {"300 K": [2.9, 2.9, 2.9, 1.9], "600 K": [2.3, 2.3, 2.3, 1.9], "900 K": [2.0, 2.0, 2.0, 1.8]}, "highest_power_factor_over_relaxation_time_1e10_W_per_m_K2_s": {"300 K": 27, "600 K": 41, "900 K": 52}, "doping_at_that_power_factor_per_cm3": {"300 K": 2e+20, "600 K": 4e+20, "900 K": 6e+20}, "seebeck_coefficient_at_that_power_factor_microvolt_per_K": {"300 K": -173, "600 K": -185, "900 K": -183}, "gap_of_these_bands_eV": 0.54}, "structure": {"cell": {"a": 8.25, "c": 22.95}, "sites": [["La", "6c", 0, 0, 0.1663], ["Mg", "18f", 0.0022, 0.3343, 0.6235], ["Bi", "18f", 0.0014, 0.3319, 0.42]], "relaxed_in": "r²SCAN+rVV10", "starting_structure": "a guess, made by putting other elements into another crystal's structure, and relaxing or resizing it with learned potentials"}, "ground_state": {"method": "r²SCAN+rVV10", "program": "dft", "energy_above_hull_meV_per_atom": 0, "magnetic_order": "none"}, "notes_on_the_results": {"notes": ["The undoped crystal's own electrons and holes change the coefficient by 10 μV/K or more up to 10¹⁹ per cm³ at 600 K and up to 10¹⁹ at 900 K, and the second set's often at heavier doping and lower temperature too. Those values, of which some even have their sign reversed, hang on the gap, and on giving electrons and holes the same relaxation time. r²SCAN usually makes a gap too narrow. HSE06 gives these bands a gap of 0.48 eV.", "The bands have a gap of 0.54 eV, against a gap of 1.02 eV without spin–orbit coupling. r²SCAN puts empty f bands too low and filled ones too high, so these results would be unreliable if the narrow f bands of La lay near a band edge, which this calculation doesn't tell.", "Within 0.3 eV of their bottom, the conduction bands have minima at the zone-boundary point k = (0, 0.5, 1) (3 valleys), at a point near k = (0.67, −0.32, 0.08) (6 valleys, 0.16 eV higher) and at a point near k = (0.62, −0.32, 0.73) (6 valleys, 0.26 eV higher). Here k is in the reciprocal axes of the conventional cell. Valleys with a barrier of under 15 meV between them count as one.", "The values without an axis are for grains of all orientations side by side. It can conduct under 5% as well along c as it does at best, so the coefficient there is of little use, and a few carriers of the other sign can set it."]}, "run_times": {"this_property": ["r²SCAN single point, 2 runs (14 atoms): 7 s (25 k-points) and 18 s (98 k-points) on 4 vCPUs (AMD EPYC).", "r²SCAN single point with band energies, 2 runs (14 atoms, 25 k-points): 8 s (bands at 32 k-points) and 15 s (bands at 44 k-points) on 16 vCPUs (AMD EPYC).", "r²SCAN single point with band energies (14 atoms, 25 k-points, bands at 15 k-points): 11 s on 4 vCPUs (AMD EPYC).", "r²SCAN+SOC single point with band energies, 5 runs (14 atoms, 25 k-points): from 34 s (bands at 17 k-points) to 1.9 min (bands at 133 k-points) on 16 vCPUs, summing to 6.0 min.", "BoltzTraP2, band interpolation and Boltzmann transport (14 atoms, 17 bands, 395 irreducible k-points): 13 s on 4 vCPUs (Intel Xeon).", "BoltzTraP2, band interpolation and search for valleys (14 atoms, 17 bands, 395 irreducible k-points): 8 s on 4 vCPUs (Intel Xeon).", "Together these used 1.8 vCPU-hours."]}}